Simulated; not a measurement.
{"fragment": "SiH3N(C(CH3)(NCH(CH3)2))(CH(CH3)2)", "formula": "SiC8H20N2", "face": "CoSi(100)", "about": "Part of a network of reactions for the thermal atomic layer deposition of CoSi on itself. The slab was cut from the crystal at rev-vdW-DF2's lattice (a = 4.419 Å), and is 7.5 Å thick, with its lowest 50% of atoms held and Co and Si outermost. In rev-vdW-DF2 it had the lowest surface energy, by only 1 to 3%, of 29 endings of 6 low-index faces that aren't polar, each in its smallest cell, at chemical potentials midway between those of the film's equilibria with its two neighbouring solids. In rev-vdW-DF2's tests of this slab with Cl, CO and an adatom, a finer k-mesh than the energies' moved an energy of adsorption by up to 0.008 eV (0.5%), a wider cell (where the site was the same) by 0.005 eV (0.3%), and more held layers by 0.01 eV (0.7%), where the percentages are of those energies' mean size. The clean slab has no moment in rev-vdW-DF2, but r²SCAN+rVV10 has a magnetic state that is 20 meV an atom lower, which isn't used.", "method": "Plane-wave PAW DFT. rev-vdW-DF2 made the structures and vibrations, from starts that learned potentials proposed, and r²SCAN+rVV10, optB88-vdW and RPBE are single points on those structures. optB88-vdW is close kin to rev-vdW-DF2, so their agreement shows little, and RPBE has no dispersion, so it binds large fragments too weakly. A star marks what is adsorbed. Each fragment is alone in its cell on a clean face, where a film that grows is crowded and rough. Energies are electronic, with no zero-point energy unless they say so. The slab is Co64Si64, with its lowest 64 atoms held, in a cell of 1.56 nm² by 27.5 Å, with a dipole correction. Its k-mesh is 2×2 shifted for structures and 2×2 shifted for energies, which are extrapolated from a Gaussian smearing of 0.2 eV. Each energy had a search for lower electronic states. rev-vdW-DF2's also tested for a magnet, and the other methods have spin only where it found one. Free molecules and solids were relaxed in rev-vdW-DF2 too, in cells and meshes of their own, and each method has one cutoff for them and the slab. Atoms count as bonded within 1.22 times the sum of their covalent radii plus 0.1 Å, and hollows of different stacking aren't told apart. Wavenumbers are with the slab held still, so by the reduced mass the stretch of a bond to one of its atoms is too low, by up to about half where that atom is much the lighter.", "search": "The learned potential PET-MAD relaxed 112 starts, which were made by bringing the free molecule down onto the face, and as that could put its centre on the slab, 72 more that were docked. It then tried 96 changes to the lowest. Another learned potential relaxed 144 more starts. DFT relaxed 4 of the proposed structures.", "known_errors": ["Against 9 binding energies of H, O and small molecules on Ru, Rh and Ir, derived from measurements, the mean absolute error was 0.33 eV (29% of the mean size) in rev-vdW-DF2, 0.49 (43%) in r²SCAN+rVV10, 0.33 (29%) in optB88-vdW and 0.29 (25%) in RPBE. In rev-vdW-DF2, all of them were too strong. RPBE's error is mostly that of NH₃ and two alkanes, which it binds too weakly or not at all. In rev-vdW-DF2, 7 differences between them of over 0.2 eV (0.61 on average) were 25% off, and 100% had the right sign. So rev-vdW-DF2 missed our pass mark (0.2 eV and 25%, with differences under 50% off and 85% right in sign). Trends between faces are barely tested. No measured case had a halogen, a precursor or a large ligand, or was on Mo or a compound.", "A random 75 early fragments were searched again, about three times as hard and from another seed. In rev-vdW-DF2 that found a state over 0.1 eV lower (3% of a mean formation energy) in 6 of them, by at most 0.8 eV. The larger ones among them had had about 50 to 65 starts on PET-MAD, where later ones have 112."], "first_starts_that_became_something_else_on_PET-MAD": {"SiH2N(C(CH3)(NCH(CH3)2))(CH(CH3)2)* + H*": 14}, "adsorption_energy_eV": {"reaction": "SiH3N(C(CH3)(NCH(CH3)2))(CH(CH3)2)(g) → SiH3N(C(CH3)(NCH(CH3)2))(CH(CH3)2)*", "rev-vdW-DF2": -2.53, "r²SCAN+rVV10": -2.86, "optB88-vdW": -2.51, "RPBE": -0.24, "range": "2.62 eV, 129% of their mean size (0.35 eV without RPBE)", "signs": "agree"}, "formation_energy_eV": {"reaction": "8 CH4(g) + 2 NH3(g) + SiH4(g) → SiH3N(C(CH3)(NCH(CH3)2))(CH(CH3)2)* + 11 H2(g)", "rev-vdW-DF2": 3.94, "r²SCAN+rVV10": 4.54, "optB88-vdW": 3.86, "RPBE": 8.07, "range": "4.21 eV, 83% of their mean size (0.68 eV without RPBE)", "signs": "agree"}, "desorption": {"about": "Whole, by detailed balance with an ideal gas, assuming that every collision sticks with no barrier, on 15 sites a nm². It may react sooner. The adsorbate's atoms vibrate harmonically on a rigid slab, with imaginary modes and those under 50 cm⁻¹ raised to that, which understates the entropy of what is loosely bound.", "°C": [200, 300, 400], "rev-vdW-DF2_zero_point_change_on_adsorbing_eV": 0.01, "free_energy_of_adsorption_at_10_Pa_eV": {"rev-vdW-DF2": [-0.94, -0.62, -0.29], "r²SCAN+rVV10": [-1.27, -0.94, -0.62], "optB88-vdW": [-0.92, -0.59, -0.27]}, "log10_rate_constant_per_s": {"rev-vdW-DF2": [-6.3, -1.7, 1.5], "r²SCAN+rVV10": [-9.7, -4.5, -0.9], "optB88-vdW": [-6.0, -1.5, 1.7], "range": [3.7, 3.0, 2.6]}, "unbound_at_this_structure_or_too_weakly_bound_for_a_rate_in": ["RPBE"]}, "in_rev-vdW-DF2": {"bonded": "N to 1 Co; N to 1 Si; Si to 1 Co and 1 Si; H to 1 Co", "bonds_to_the_slab_Å": {"N6–Co(s)": [1.97], "N17–Si(s)": [2.05], "Si18–Co(s)": [2.2], "Si18–Si(s)": [2.72], "H20–Co(s)": [1.52]}, "own_bonds_Å": {"C1–C5": 1.5, "C5–N6": 1.3, "N6–C7": 1.5, "C7–C9": 1.53, "C7–C13": 1.53, "C5–N17": 1.44, "N17–Si18": 1.93, "Si18–H19": 1.5, "Si18–H20": 1.82, "Si18–H21": 1.5, "N17–C22": 1.54, "C22–C24": 1.52, "C22–C28": 1.52}, "bader_charge_e": -0.2, "bader_charges_e": {"C1": 0.02, "C5": 0.93, "N6": -1.09, "C7": 0.29, "C9": 0.02, "C13": 0.02, "N17": -1.43, "Si18": 2.17, "C22": 0.25, "C24": 0.01, "C28": 0.02}, "work_function_eV": {"clean": 4.79, "with_it": 3.73}, "d_band_centre_of_the_bonded_atoms_when_clean_eV": -1.05, "largest_move_of_a_slab_atom_Å": 0.18, "wavenumbers_cm-1": "51 61 68 81 102 111 137 146 159 172 196 208 214 221 236 264 276 294 314 322 334 344 368 411 418 453 518 531 585 599 691 738 756 779 789 851 858 884 902 905 927 935 937 949 994 1009 1089 1112 1122 1132 1142 1147 1187 1311 1325 1343 1345 1350 1354 1367 1369 1373 1417 1419 1422 1425 1434 1440 1441 1446 1451 1453 1575 1840 2104 2122 2883 2926 2927 2934 2940 2944 2961 2990 2997 2999 3001 3005 3014 3022 3028 3046 3094", "poses_and_their_eV_above_it_on_the_structures_mesh": [["N to 1 Co; N to 1 Si; Si to 1 Co and 1 Si; H to 1 Co", 0.0], ["N to 1 Co; N to 1 Si; Si to 1 Co and 1 Si; H to 1 Co", 0.7]], "structure_Å": "C1 0.00 0.00 4.26; H2 1.06 0.22 4.44; H3 -0.60 0.75 4.78; H4 -0.20 -0.98 4.70; C5 -0.26 -0.03 2.78; N6 -0.62 0.97 2.04; C7 -0.82 2.33 2.63; H8 -0.98 2.96 1.74; C9 -2.12 2.43 3.43; H10 -2.34 3.49 3.62; H11 -2.09 1.91 4.40; H12 -2.96 2.01 2.85; C13 0.41 2.91 3.33; H14 1.31 2.72 2.73; H15 0.57 2.52 4.35; H16 0.29 4.00 3.40; N17 -0.01 -1.30 2.15; Si18 1.89 -1.63 2.13; H19 2.36 -0.27 2.54; H20 3.36 -2.24 1.24; H21 2.10 -2.49 3.34; C22 -0.97 -2.42 2.59; H23 -1.13 -2.98 1.66; C24 -2.33 -1.85 2.99; H25 -2.69 -1.12 2.24; H26 -2.33 -1.38 3.98; H27 -3.05 -2.68 3.02; C28 -0.43 -3.43 3.60; H29 -1.23 -4.17 3.77; H30 -0.16 -3.00 4.58; H31 0.44 -3.97 3.21; Co(s) -0.84 0.90 0.08; Si(s) 0.12 -1.20 0.11; Co(s) 2.39 -2.24 0.08"}, "doubts": ["Some of these results are doubtful; see the notes after them."], "notes_on_the_results": {"doubts": ["In DFT 1 of its 4 starts didn't stay whole, and the lowest of those became SiH2N(C(CH3)(NCH(CH3)2))(CH(CH3)2)* + H*, so this minimum may be a high and short-lived one, whose energy is no guide to how strongly the face binds it."]}, "run_times": ["a search for a fragment's poses with the learned potential PET-MAD (159 atoms): 2,349 s on 16 vCPUs (AMD EPYC).", "relaxations with a learned potential, and not DFT (159 atoms): 41 s on one shared H100.", "rev-vdW-DF2 relaxation of a slab, 5 runs (128 to 159 atoms): 64 to 1,008 s each on 16 vCPUs (AMD EPYC, Intel Xeon).", "rev-vdW-DF2 single point on a slab, with a search for lower electronic states, 3 runs (128 to 159 atoms): 39 to 1,744 s each on 16 vCPUs (AMD EPYC, Intel Xeon).", "r²SCAN+rVV10 single point on a slab, with a search for lower electronic states, 2 runs (128 to 159 atoms): 226 to 367 s each on 16 vCPUs (AMD EPYC, Intel Xeon).", "optB88-vdW single point on a slab, with a search for lower electronic states, 2 runs (128 to 159 atoms): 64 to 158 s each on 16 vCPUs (AMD EPYC, Intel Xeon).", "RPBE single point on a slab, with a search for lower electronic states, 2 runs (128 to 159 atoms): 42 to 55 s each on 16 vCPUs (AMD EPYC).", "rev-vdW-DF2 force constants of an adsorbate by finite differences in the DFT code, 6 runs (159 atoms): 986 to 1,959 s each on 16 vCPUs (AMD EPYC, Intel Xeon)."]}